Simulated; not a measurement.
{"formula": "C9H10ClNO2", "space_group": "P-1", "property": "spin–orbit splittings at the band edges", "method": {"name": "r²SCAN with spin–orbit coupling", "program": "dft", "known_error": "In our tests on 11 semiconductors with no atom heavier than tellurium, r²SCAN's split-off energies were typically 5% under the measured ones (in Carrier and Wei, arXiv:cond-mat/0403409), while its gaps are usually too narrow, and its spin splittings have had only one test against measurement (Sakano et al., arXiv:1205.3005)."}, "notes": ["The bands, and so the gap, were made self-consistent with spin–orbit coupling, with no atom moved.", "The crystal has an inversion, which with time reversal keeps every level twofold, so no band's spins are split.", "Coordinates of k are in the reciprocal axes of the conventional cell.", "The remaining notes are on the crystal's structure and ground state.", "In a crystal of molecules, the gap in r²SCAN+rVV10 was typically 35 to 45% narrower than by G₀W₀ in our tests."], "structure": {"cell": {"a": 7.085, "b": 8.17, "c": 8.444, "alpha": 78.08, "beta": 85.39, "gamma": 66.03}, "sites": [["C", "2i", 0.1402, 0.1866, 0.2067], ["C", "2i", 0.1624, 0.0079, 0.2124], ["C", "2i", 0.2215, 0.8838, 0.3552], ["C", "2i", 0.2299, 0.1205, 0.4835], ["C", "2i", 0.2576, 0.9361, 0.4949], ["C", "2i", 0.264, 0.1825, 0.6187], ["C", "2i", 0.3196, 0.814, 0.6435], ["C", "2i", 0.3208, 0.0585, 0.7637], ["C", "2i", 0.3488, 0.8763, 0.7749], ["H", "2i", 0.0953, 0.2913, 0.0984], ["H", "2i", 0.1325, 0.9689, 0.1052], ["H", "2i", 0.1635, 0.3685, 0.3238], ["H", "2i", 0.2391, 0.7443, 0.361], ["H", "2i", 0.2875, 0.3777, 0.6971], ["H", "2i", 0.309, 0.4635, 0.9371], ["H", "2i", 0.3428, 0.673, 0.6524], ["H", "2i", 0.3467, 0.105, 0.8678], ["H", "2i", 0.3956, 0.7834, 0.8901], ["H", "2i", 0.523, 0.4009, 0.8508], ["O", "2i", 0.2426, 0.3557, 0.5967], ["O", "2i", 0.3879, 0.3934, 0.8547], ["N", "2i", 0.1729, 0.2368, 0.338], ["Cl", "2i", 0.1758, 0.5969, 0.1319]], "relaxed_in": "r²SCAN+rVV10", "starting_structure": "a measured one from the Crystallography Open Database"}, "values": {"r²SCAN_gap_without_the_coupling_eV": 2.22, "r²SCAN_gap_with_the_coupling_eV": 2.22, "valence_top_at": "Γ", "conduction_bottom_at": "zone-boundary point k = (0, 0.5, 0)", "valence_spin_splitting_meV": 0, "valence_spin_splitting_coefficient_α_eV_Å": 0, "conduction_spin_splitting_meV": 0, "conduction_spin_splitting_coefficient_α_eV_Å": 0}, "ground_state": {"method": "r²SCAN+rVV10", "program": "dft", "energy_above_hull_meV_per_atom": 170, "magnetic_order": "none"}, "notes_on_the_results": {"notes": ["Without the coupling, neither edge is a threefold level that lies clear of the other bands, so no split-off energy is given."]}, "run_times": {"this_property": ["r²SCAN single point, 2 runs (46 atoms): 7 s (24 k-points) and 16 s (96 k-points) on 16 vCPUs (AMD EPYC).", "r²SCAN single point with band energies, 2 runs (46 atoms, 24 k-points): 7 s (bands at 30 k-points) and 24 s (bands at 116 k-points) on 16 vCPUs (AMD EPYC).", "r²SCAN+SOC single point with band energies (46 atoms, 24 k-points, with a search for the band edges over many further k-points): 24 s on 16 vCPUs (AMD EPYC).", "Together these used 21 vCPU-minutes."]}}